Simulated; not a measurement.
{"material": "amorphous Si₄₄Al₂₇B₂₁P₈ oxide", "family": "silicate glasses and oxynitrides", "design": {"base": "Si", "second": "Al", "second_percent": 27, "third": "B", "third_percent": 21, "fourth": "P", "fourth_percent": 8, "nitrogen": 0}, "nominal_atomic_percent": {"Al": 9.64, "B": 7.5, "O": 64.29, "P": 2.86, "Si": 15.71}, "method": "The learned potential PET-MAD-S 1.6 cooled 6 melts of about 100 atoms (starting temperature 4000 to 4400 K) at 110 to 120 K/ps, with its pressure corrected to DFT's, to 45% of their starting temperature, and then to 300 K in a few ps. r²SCAN+rVV10 then relaxed each glass's atoms and volume at 0 K. Springs kept the hot anions from pairing. So fast a quench leaves more disorder than a real glass has, and the composition may really crystallise or unmix. VASP then calculated the cells in r²SCAN+rVV10 at one k-point, without spin. A cell counts as relaxed if no force is over 0.15 eV/Å. A learned potential proposes how the ions follow a strain or a field, and directions in which it slides are pinned. That can leave one cell's modulus a fifth too high. The moduli are Voigt's averages, an upper bound. Neighbours are counted within 1.32 times the cation's usual distance to its three nearest anions, and their means are over the cations. The mean bond length averages each kind of bond's median. The formation energy is from the elements' crystals and molecules, whose runs had their own cutoff and k-meshes, with no correction. The electrons' responses are plain r²SCAN's. The spectrum is of independent electrons on a finer mesh, with the empty bands raised by HSE06's shift. Tauc's line is fitted where α is 30,000 to 200,000 per cm, and no gap is given where it ends well below the cells' lowest transitions. The index is at 633 nm, from ε∞ in a finite field, with that spectrum's dispersion.", "check_against_measurements": {"summary": "Against measurements on dense films and bulk glasses of oxides and oxynitrides, this method's mean error, and its root-mean-square error in a change, were: density 1% low and 5% (45 cases); Young's modulus 18% low and 21% (29 cases); index 1% high and 3% (34 cases); dielectric constant κ 3% low and 37% (76 cases); Tauc gap 13% low and 23% (31 cases, and 1 with no value). Over amorphous materials of all sorts, they were 1% high and 2% for 50 bond lengths, and 1% high and 13% for 53 coordination numbers. No formation energy or thermal conductivity was compared.", "properties": {"density": {"bar": "met", "least_change_taken_as_resolved": "12%"}, "Young's modulus": {"bar": "missed, with an error in a change of 21% (23% among films), against a bar of 11% and 64% for predicting no change", "least_change_taken_as_resolved": "26%"}, "refractive index": {"bar": "missed, with an error in a change of 4.1% among films, against a bar of 3.5% and 19% for predicting no change", "least_change_taken_as_resolved": "7%"}, "dielectric constant κ": {"bar": "missed, with an error in a change of 37% (45% among films), against a bar of 15% and 90% for predicting no change", "least_change_taken_as_resolved": "57%"}, "Tauc gap": {"bar": "missed, with an error in a change of 23%, against a bar of 9% and 39% for predicting no change", "least_change_taken_as_resolved": "26%"}, "mean bond length": {"bar": "missed, with an error in a change of 2.7% among films, against a bar of 2% and 22% for predicting no change", "least_change_taken_as_resolved": "4%"}, "mean coordination number": {"bar": "missed, with an error in a change of 13% (15% among films), against a bar of 10% and 69% for predicting no change", "least_change_taken_as_resolved": "17%"}}}, "caution": "Some of these results are doubtful; see the notes after them.", "density_g_per_cm3": {"mean": 2.339, "standard_error": 0.035, "cells": 6}, "youngs_modulus_gpa": {"mean": 64.924, "standard_error": 2.668, "cells": 6}, "refractive_index": {"mean": 1.513, "standard_error": 0.009, "cells": 4}, "static_dielectric_constant": {"mean": 4.67, "standard_error": 0.117, "cells": 4}, "tauc_gap_ev": {"mean": 7.298, "standard_error": 0.067, "cells": 4}, "mean_coordination": {"mean": 3.837, "standard_error": 0.022, "cells": 6}, "mean_bond_length_angstrom": {"mean": 1.615, "standard_error": 0.003, "cells": 6}, "formation_energy_ev_per_atom": {"mean": -2.877, "standard_error": 0.004, "cells": 6}, "reuss_lower_bound_on_youngs_modulus_gpa": 56.862, "neighbours": {"Al": {"O": {"number": 4.207, "median_distance_angstrom": 1.771}}, "B": {"O": {"number": 2.956, "median_distance_angstrom": 1.366}}, "O": {"Al": {"number": 0.63, "median_distance_angstrom": 1.771}, "B": {"number": 0.344, "median_distance_angstrom": 1.366}, "P": {"number": 0.176, "median_distance_angstrom": 1.532}, "Si": {"number": 0.982, "median_distance_angstrom": 1.618}}, "P": {"O": {"number": 4.0, "median_distance_angstrom": 1.532}}, "Si": {"O": {"number": 4.0, "median_distance_angstrom": 1.618}}}, "spectrum": {"note": "Near and below the gap it includes the defect states that so fast a quench leaves.", "photon_energy_ev": [6.3, 6.8, 7.3, 7.8, 8.3, 8.8, 9.3, 9.8, 10.3], "epsilon_2": [0.0, 0.006, 0.032, 0.098, 0.196, 0.367, 0.653, 1.056, 1.464]}, "notes_on_the_results": {"known_limit": "Over the 6 cells of amorphous Si₄₄Al₂₇B₂₁P₈ oxide, 3 of the 45 B atoms have only two neighbours. The learned potential's fast quench often leaves such atoms, so boron's coordination here, and the properties that depend on it, needn't be a real glass's.", "remarks": ["HSE06's highest filled and lowest empty levels at Γ, which may be a defect's, lie 6.18, 6.56, 6.51, 6.68 eV apart in the cells. It puts the six levels on each side of the gap 1.15 eV further apart, on average, than r²SCAN does.", "Tauc's line is fitted to the cells' mean r²SCAN spectrum of independent electrons, raised by that much, where α is 30,000 to 200,000 cm⁻¹. α first reaches 10,000 cm⁻¹ at 7.40 eV and 100,000 cm⁻¹ at 8.90 eV.", "The cells' own indices are 1.507, 1.525, 1.490, 1.530, and those cells' mean density is 2.377 g/cm³."]}, "run_times": ["melt and quench on the learned potential PET-MAD-S 1.6 (with VASP's single points, to correct its pressure), 6 runs (98 to 101 atoms): 3,037 to 4,593 s each on 4 vCPUs (Intel Xeon).", "r²SCAN+rVV10 relaxation in VASP, 6 runs (98 to 101 atoms): 201 to 976 s each on 16 vCPUs (AMD EPYC, Intel Xeon).", "r²SCAN response to a field in VASP, 4 runs (98 to 101 atoms): 621 to 1,449 s each on 16 vCPUs (AMD EPYC, Intel Xeon).", "r²SCAN response to a field in VASP (again, by damped steps, as the Born charges had missed their sum rule) (101 atoms): 2,565 s on 16 vCPUs (AMD EPYC).", "r²SCAN+rVV10 force constants in VASP, 4 runs (98 to 101 atoms): 587 to 829 s each on 16 vCPUs (AMD EPYC, Intel Xeon).", "r²SCAN+rVV10 elastic constants in VASP, 6 runs (98 to 101 atoms): 579 to 1,985 s each on 16 vCPUs (AMD EPYC, Intel Xeon).", "HSE06 levels in VASP, 4 runs (98 to 101 atoms): 108 to 122 s each on 16 vCPUs (AMD EPYC).", "r²SCAN optical spectrum in VASP, 4 runs (98 to 101 atoms): 397 to 816 s each on 16 vCPUs (AMD EPYC, Intel Xeon)."]}